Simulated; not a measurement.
{"material": "amorphous Ge₄₁Sb₂₃Se₃₆", "family": "infrared chalcogenide glasses", "design": {"base": "Ge", "second": "Se", "second_percent": 36, "third": "Sb", "third_percent": 23, "fourth": null, "fourth_percent": 0}, "nominal_atomic_percent": {"Ge": 41.0, "Sb": 23.0, "Se": 36.0}, "method": "One cell of this glass, which learned potentials quenched from the melt and DFT then relaxed. One cell's values scatter about the glass's. The melts were cooled under a load, which was chosen to bring six trial glasses near their measured densities. So fast a quench leaves more disorder than a real glass has, and the composition may really crystallise or unmix. The cells were relaxed in r²SCAN+rVV10 at one k-point, without spin, first by VASP and then more tightly by our DFT code, which moved this cell's atoms by up to 0.73 Å. The density, the neighbours, the spectrum and HSE06's levels are our DFT code's, of the cells as it left them. The moduli, the formation energy and any dielectric constant are VASP's, of the cells as VASP had left them. A cell counts as relaxed if no force is over 0.15 eV/Å. A learned potential proposes how the ions follow a strain or a field, and directions in which it slides are pinned. That can leave one cell's modulus a fifth too high. The moduli are Voigt's averages, an upper bound. Neighbours are counted within 0.4 Å of the sum of their covalent radii but not across four-membered rings, and their means are over the atoms. The mean bond length averages each kind of bond's median. The formation energy is from the elements' crystals and molecules, whose runs had their own cutoff and k-meshes, with no correction. The electrons' responses are plain r²SCAN's. The spectrum is our DFT code's, of independent electrons on a 2×2×2 mesh, with the empty bands raised by HSE06's shift. Tauc's line is fitted where α is 100,000 to 400,000 per cm. The index is at 1550 nm, from that spectrum alone. The index leaves out the defects' absorption, below the Tauc gap or under 0.25 eV in r²SCAN. A nearly gapless cell's index can be a fifth from the others'. In plain r²SCAN this cell's gap is 0.51 eV at Γ, but it has none on the spectrum's mesh, so a gap at Γ overstates its band gap.", "check_against_measurements": {"summary": "Against measurements on chalcogenide films and glasses, this method's mean error, and its root-mean-square error in a change, were: density 3% low and 4% (32 cases, and 1 with no value); Young's modulus 14% low and 20% (32 cases); index 7% high and 11% (18 cases); dielectric constant κ 4% high and 24% (8 cases, and 2 with no value); Tauc gap 22% low and 29% (27 cases). Over amorphous materials of all sorts, they were 1% high and 2% for 50 bond lengths, and 1% high and 13% for 53 coordination numbers. Between like materials the Tauc gap did no better than predicting no change. There were too few cases to judge dielectric constant κ. No formation energy or thermal conductivity was compared. The check didn't have our DFT code's relaxation, spectra and levels, so the errors with those are untested.", "properties": {"density": {"bar": "met", "least_change_taken_as_resolved": "10%"}, "Young's modulus": {"bar": "missed, with an error in a change of 20%, against a bar of 13% and 44% for predicting no change", "least_change_taken_as_resolved": "22%"}, "refractive index": {"bar": "missed, with an error in a change of 11%, against a bar of 3.5% and 22% for predicting no change", "least_change_taken_as_resolved": "13%"}, "mean bond length": {"bar": "missed, with an error in a change of 2.7% among films, against a bar of 2% and 22% for predicting no change", "least_change_taken_as_resolved": "4%"}, "mean coordination number": {"bar": "missed, with an error in a change of 13% (15% among films), against a bar of 10% and 69% for predicting no change", "least_change_taken_as_resolved": "17%"}}, "failed": {"Tauc gap, between like materials": "an error in a change of 29%, against a bar of 9% and 24% for predicting no change"}}, "atoms_in_the_cell": {"Ge": 42, "Sb": 24, "Se": 37}, "density_g_per_cm3": 5.242, "youngs_modulus_gpa": null, "mean_coordination": 3.126, "mean_bond_length_angstrom": 2.575, "formation_energy_ev_per_atom": -0.032, "refractive_index": 4.277, "tauc_gap_ev": 0.443, "bulk_modulus_gpa": null, "shear_modulus_gpa": null, "hse06_gap_between_levels_at_gamma_ev": 0.677, "failures": ["It gave no response to a field. As VASP had left it, its gap in r²SCAN is under 0.25 eV, which is too narrow for a finite field."], "structure_from_the_learned_potential": {"cubic_cell_side_angstrom": 14.064, "positions_angstrom": {"Ge": [[13.875, 2.499, 4.298], [1.327, 10.418, 7.743], [10.381, 0.804, 3.323], [2.153, 7.338, 1.046], [1.807, 11.855, 9.643], [9.516, 4.655, 0.377], [6.857, 5.027, 13.289], [5.423, 9.389, 1.392], [1.202, 1.101, 7.541], [2.439, 3.791, 0.186], [2.92, 8.37, 4.6], [7.27, 0.162, 0.232], [12.801, 1.699, 6.446], [2.942, 10.397, 5.947], [5.132, 2.585, 10.479], [11.235, 10.884, 13.701], [6.068, 12.214, 4.859], [9.623, 7.385, 12.051], [3.99, 12.946, 9.615], [1.495, 1.139, 11.023], [10.302, 4.298, 4.544], [7.356, 11.148, 12.23], [14.034, 8.639, 8.634], [7.782, 13.523, 6.044], [9.449, 2.263, 11.497], [5.6, 1.922, 8.146], [10.825, 11.338, 10.255], [3.541, 13.385, 1.853], [10.329, 2.03, 5.505], [3.499, 1.78, 1.298], [4.247, 5.038, 13.042], [5.249, 10.664, 6.547], [10.15, 12.433, 3.456], [6.854, 10.78, 2.976], [8.288, 7.101, 2.462], [12.267, 9.325, 10.248], [6.482, 8.598, 5.914], [7.896, 1.709, 5.211], [11.877, 3.866, 1.128], [12.01, 10.031, 5.694], [8.332, 12.318, 1.747], [3.088, 9.247, 2.299]], "Sb": [[12.885, 3.072, 9.775], [4.006, 0.426, 11.822], [2.949, 11.663, 13.032], [4.1, 9.002, 9.831], [5.882, 11.127, 9.101], [12.312, 11.611, 2.137], [9.852, 2.039, 8.298], [8.486, 4.604, 8.052], [4.952, 6.624, 4.876], [13.967, 4.637, 13.599], [9.698, 11.536, 6.073], [8.546, 9.122, 4.292], [1.638, 11.485, 1.868], [12.864, 5.713, 11.005], [12.353, 7.603, 6.911], [7.599, 0.183, 8.595], [11.93, 1.183, 1.128], [3.778, 0.178, 7.341], [4.093, 3.233, 3.477], [5.968, 6.822, 9.494], [6.375, 3.65, 6.284], [1.781, 12.491, 4.809], [4.975, 9.641, 12.602], [1.559, 5.424, 7.091]], "Se": [[7.084, 7.22, 12.064], [0.273, 1.173, 2.432], [12.56, 4.598, 3.417], [8.801, 10.493, 0.126], [9.28, 1.803, 13.907], [5.992, 6.996, 1.732], [2.07, 3.037, 5.162], [1.055, 10.605, 11.477], [12.254, 8.91, 12.636], [7.266, 3.578, 11.158], [1.186, 6.794, 9.505], [13.723, 11.652, 6.458], [3.056, 7.182, 12.907], [13.92, 7.016, 0.924], [5.709, 2.204, 0.389], [7.679, 8.101, 7.891], [8.492, 4.687, 2.904], [2.516, 5.106, 2.251], [7.369, 13.521, 11.931], [12.535, 9.365, 3.435], [9.929, 7.198, 0.65], [13.891, 1.849, 12.497], [3.837, 4.6, 10.714], [0.238, 13.707, 9.497], [10.856, 7.632, 9.215], [8.813, 10.073, 10.627], [1.487, 2.913, 9.274], [11.377, 12.684, 12.144], [0.911, 7.115, 5.159], [5.257, 12.453, 0.584], [4.148, 5.994, 7.296], [10.814, 12.714, 8.352], [10.391, 4.72, 11.877], [9.588, 5.971, 6.035], [4.348, 13.805, 4.096], [12.751, 4.032, 7.26], [8.097, 1.513, 2.839]]}}, "structure_relaxed_by_dft": {"cubic_cell_side_angstrom": 14.124, "positions_angstrom": {"Ge": [[13.628, 2.772, 4.687], [1.435, 10.353, 7.905], [10.407, 0.955, 3.181], [2.435, 7.231, 1.156], [1.917, 11.857, 9.752], [9.507, 4.635, 0.174], [6.761, 5.031, 13.46], [5.675, 9.45, 1.463], [1.126, 1.022, 7.393], [2.061, 3.585, 14.024], [2.881, 8.411, 4.605], [7.456, 0.008, 0.26], [12.38, 1.912, 6.85], [2.759, 10.501, 5.88], [5.109, 2.641, 10.382], [11.718, 11.01, 13.704], [6.033, 12.368, 4.802], [9.744, 7.497, 11.87], [4.118, 12.958, 9.535], [1.742, 1.15, 10.892], [10.25, 4.415, 4.431], [7.556, 10.892, 12.546], [0.033, 8.574, 8.729], [7.696, 13.633, 6.119], [9.4, 2.503, 11.394], [5.592, 2.014, 8.073], [10.762, 11.284, 10.18], [3.484, 13.304, 1.898], [10.394, 2.165, 5.309], [2.902, 1.657, 1.349], [4.116, 4.87, 13.087], [5.122, 10.781, 6.428], [10.522, 12.647, 3.519], [7.101, 10.963, 3.011], [8.471, 7.208, 2.388], [12.255, 9.34, 10.104], [6.382, 8.678, 5.901], [7.989, 1.727, 5.205], [11.852, 4.007, 1.112], [11.964, 10.036, 5.897], [8.733, 12.306, 1.7], [3.32, 9.252, 2.301]], "Sb": [[13.122, 3.206, 10.068], [4.22, 0.423, 11.697], [3.294, 11.624, 12.958], [4.142, 9.03, 9.921], [5.937, 11.069, 8.966], [13.088, 12.062, 2.94], [9.702, 1.953, 8.702], [8.482, 4.636, 8.049], [4.888, 6.654, 4.891], [13.934, 5.113, 13.839], [9.596, 11.66, 5.939], [8.572, 9.232, 4.442], [1.811, 11.214, 1.245], [13.117, 5.905, 11.096], [12.491, 7.559, 6.892], [7.417, 0.178, 8.698], [12.128, 1.338, 1.096], [3.78, 0.255, 7.335], [4.35, 3.149, 2.992], [5.947, 6.803, 9.5], [6.463, 3.705, 6.224], [1.114, 12.583, 5.078], [5.191, 9.417, 12.765], [1.42, 5.401, 6.875]], "Se": [[7.147, 7.093, 12.014], [0.03, 1.267, 2.9], [12.483, 4.822, 3.416], [9.211, 10.406, 0.207], [9.682, 1.47, 13.491], [6.129, 7.039, 1.757], [1.83, 3.219, 5.369], [1.193, 10.636, 11.636], [12.278, 8.886, 12.453], [7.154, 3.56, 11.353], [1.182, 6.881, 9.935], [13.607, 11.628, 6.944], [3.025, 7.063, 12.98], [0.046, 7.279, 1.117], [5.245, 2.303, 0.702], [7.607, 8.137, 7.882], [8.495, 4.785, 2.825], [2.531, 4.994, 2.205], [7.496, 13.186, 12.051], [12.769, 9.595, 3.679], [9.974, 7.108, 0.385], [0.408, 1.936, 12.654], [3.864, 4.676, 10.675], [0.357, 13.721, 9.616], [10.903, 7.607, 9.069], [8.799, 9.872, 10.722], [1.497, 2.888, 9.151], [11.425, 12.656, 11.946], [0.86, 7.11, 4.941], [5.369, 12.57, 0.71], [3.935, 6.033, 7.272], [10.465, 12.768, 8.377], [10.486, 4.623, 11.805], [9.65, 6.008, 6.076], [4.172, 13.84, 4.134], [12.443, 4.219, 7.728], [8.069, 1.521, 2.802]]}}, "structure_as_vasp_had_left_it": {"cubic_cell_side_angstrom": 14.14, "positions_angstrom": {"Ge": [[13.693, 2.806, 4.628], [1.356, 10.474, 7.841], [10.417, 0.945, 3.103], [2.407, 7.248, 1.18], [1.89, 11.918, 9.725], [9.522, 4.623, 0.163], [6.791, 5.019, 13.507], [5.626, 9.405, 1.48], [1.206, 1.0, 7.284], [2.046, 3.59, 14.025], [2.912, 8.406, 4.672], [7.346, 0.032, 0.215], [12.487, 1.995, 6.806], [2.86, 10.515, 5.948], [5.15, 2.629, 10.432], [11.591, 10.852, 13.892], [6.064, 12.338, 4.864], [9.695, 7.455, 11.925], [4.119, 12.969, 9.55], [1.751, 1.179, 10.848], [10.278, 4.383, 4.401], [7.508, 10.87, 12.591], [14.12, 8.7, 8.742], [7.751, 13.653, 6.132], [9.457, 2.52, 11.397], [5.701, 1.978, 8.142], [10.8, 11.366, 10.411], [3.465, 13.338, 1.879], [10.463, 2.12, 5.269], [2.823, 1.682, 1.409], [4.134, 4.879, 13.141], [5.196, 10.772, 6.539], [10.367, 12.641, 3.333], [7.014, 10.917, 3.028], [8.484, 7.174, 2.423], [12.289, 9.415, 10.257], [6.43, 8.682, 5.953], [8.041, 1.726, 5.205], [11.878, 4.023, 1.073], [12.046, 10.207, 5.853], [8.532, 12.328, 1.664], [3.295, 9.246, 2.356]], "Sb": [[13.2, 3.277, 9.99], [4.194, 0.41, 11.725], [3.229, 11.583, 12.98], [4.114, 9.004, 9.917], [5.957, 11.069, 9.083], [12.709, 11.847, 2.368], [9.803, 1.946, 8.712], [8.531, 4.629, 8.051], [4.941, 6.65, 4.909], [13.953, 5.15, 13.821], [9.668, 11.683, 5.806], [8.595, 9.263, 4.458], [1.803, 11.231, 1.317], [13.143, 5.971, 11.066], [12.403, 7.707, 6.932], [7.546, 0.114, 8.742], [12.161, 1.351, 1.034], [3.881, 0.259, 7.334], [4.313, 3.198, 3.006], [5.912, 6.778, 9.494], [6.493, 3.68, 6.258], [1.492, 12.615, 4.96], [5.124, 9.366, 12.778], [1.448, 5.387, 6.954]], "Se": [[7.156, 7.085, 12.061], [0.021, 1.24, 2.895], [12.493, 4.85, 3.371], [9.132, 10.365, 0.299], [9.712, 1.479, 13.49], [6.108, 7.013, 1.837], [1.866, 3.228, 5.354], [1.146, 10.667, 11.586], [12.359, 8.838, 12.599], [7.195, 3.566, 11.39], [1.179, 6.954, 9.833], [13.686, 11.806, 6.749], [2.992, 7.076, 13.007], [0.018, 7.281, 1.153], [5.186, 2.333, 0.709], [7.638, 8.089, 7.925], [8.51, 4.727, 2.795], [2.477, 5.013, 2.232], [7.507, 13.167, 12.062], [12.678, 9.565, 3.615], [9.973, 7.102, 0.398], [0.404, 1.996, 12.597], [3.872, 4.655, 10.724], [0.348, 13.785, 9.575], [10.878, 7.752, 9.126], [8.846, 9.897, 10.818], [1.555, 2.914, 9.095], [11.477, 12.631, 12.295], [0.861, 7.155, 5.064], [5.335, 12.573, 0.689], [4.025, 5.942, 7.3], [10.512, 12.772, 8.594], [10.538, 4.65, 11.794], [9.66, 5.981, 6.043], [4.187, 13.817, 4.145], [12.541, 4.339, 7.647], [8.052, 1.491, 2.8]]}}, "notes_on_the_results": {"why_null": "Values of youngs_modulus_gpa, bulk_modulus_gpa and shear_modulus_gpa that aren't known to be sound are left out."}, "run_times": ["melt and quench on a learned NEP in LAMMPS, and an anneal on PET-MAD-S 1.6, 6 runs (97 to 103 atoms): 1,204 to 1,684 s each on 4 vCPUs (AMD EPYC).", "r²SCAN+rVV10 relaxation in our DFT code, 6 runs (97 to 103 atoms): 84 to 193 s each on 8 vCPUs (AMD EPYC).", "r²SCAN optical spectrum and HSE06 levels in our DFT code, 6 runs (97 to 103 atoms): 104 to 326 s each on 16 vCPUs (AMD EPYC, Intel Xeon)."]}